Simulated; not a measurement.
{"formula": "Pd2PtAg5", "space_group": "Pbam", "property": "plasma frequency and Fermi velocity", "method": {"name": "r²SCAN", "program": "The DFT code and BoltzTraP2 26.3.1", "known_error": "In our tests on 28 metals, its plasma frequencies missed the measured ones by 13% in the median and were mostly too high, most of all in the magnets Fe and FeSn, at 1.7 and 2.6 times the measured."}, "notes": ["BoltzTraP2 interpolated the bands from 6463 irreducible k-points. The sums over the Fermi surface are at 300 K, without spin–orbit coupling. The plasma frequency is Drude's, unscreened. All electrons are taken to have one mean free path λ, which isn't calculated. Correlations that make electrons heavier are left out."], "structure": {"cell": {"a": 5.673, "b": 11.345, "c": 4.055}, "sites": [["Pd", "4g", 0.2492, 0.1234, 0], ["Pt", "2b", 0, 0, 0.5], ["Ag", "2d", 0, 0.5, 0.5], ["Ag", "4g", 0.2523, 0.3756, 0], ["Ag", "4h", -0.0035, 0.7518, 0.5]], "relaxed_in": "r²SCAN", "starting_structure": "a calculated one from the Alexandria database"}, "values": {"plasma_frequency_eV": 5.06, "rms_fermi_velocity_1e5_m_per_s": 6.75, "resistivity_times_mean_free_path_1e-16_ohm_m2": 14.9, "lowest_plasma_frequency_eV": 4.61, "highest_plasma_frequency_eV": 5.39, "resistivity_times_mean_free_path_along_best_axis_1e-16_ohm_m2": 13.4, "resistivity_times_mean_free_path_along_worst_axis_1e-16_ohm_m2": 16.7}, "ground_state": {"method": "r²SCAN", "program": "dft", "energy_above_hull_meV_per_atom": 26, "magnetic_order": "none"}, "notes_on_the_results": {"notes": ["The plasma frequency is 5.39 eV along a, 5.14 along b and 4.61 along c, with a root mean square of 5.06. On their own k-mesh, these sums have 0.35 states per eV and atom at the Fermi level.", "The resistivity times λ is 13.4 × 10⁻¹⁶ Ω m² along a, 14.9 along b and 16.7 along c, with a harmonic mean of 14.9."]}, "run_times": {"this_property": ["r²SCAN single point with band energies, 25 runs (16 atoms, 180 k-points): from 9 s (bands at 64 k-points) to 84 s (bands at 588 k-points) on 16 vCPUs, summing to 20 min.", "BoltzTraP2, band interpolation and Boltzmann transport, 5 runs (16 atoms, 7 bands): from 9 s (64 irreducible k-points) to 41 s (2,376 irreducible k-points) on 4 vCPUs (Intel Xeon), summing to 83 s.", "BoltzTraP2, band interpolation and Boltzmann transport (16 atoms, 7 bands, 6,463 irreducible k-points): 2.4 min on 32 vCPUs (AMD EPYC).", "Together these used 6.7 vCPU-hours."]}}